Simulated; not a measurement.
{"formula": "Pt4Sn12Bi", "space_group": "Im-3", "property": "Bader charges", "method": {"name": "r²SCAN, with Bader's analysis of the density", "program": "our DFT code", "known_error": "In our tests on over 100 crystals, our DFT code's and VASP's mean charges of an element differed by 0.01 e in the median, and by about 0.3 e at most, in perchlorates, where our DFT code's match a calculation with all the electrons."}, "notes": ["A Bader charge is not an oxidation state: in a salt it's usually smaller, and in an alloy it also counts how the atoms share the space.", "Our own script averages the atoms' charges, and gives any maximum of the density on a bond between two like atoms of a non-metal or metalloid to those atoms.", "Electrons between the atoms, as in an electride, count as an atom's unless the density has a maximum there.", "The values leave out spin–orbit coupling.", "The remaining notes are on the crystal's structure and ground state.", "r²SCAN puts grey tin, the reference for Sn, about 0.1 eV per atom too far below white tin, the metal (against the real difference in Mehl et al., arXiv:2010.07168). So a metal's formation energy can be about 0.1 eV too high for each Sn atom, as our fit to measured intermetallics also finds, with a wide scatter. That changes its energy above the hull only where elemental Sn is a competing phase."], "values": {"mean_charges_e": {"Pt": -1.23, "Sn": 0.4, "Bi": 0.08}, "mean_basin_volumes_Å3": {"Pt": 25.0, "Sn": 25.1, "Bi": 31.2}}, "structure": {"cell": {"a": 9.526}, "sites": [["Pt", "8c", 0.25, 0.25, 0.25], ["Sn", "24g", 0, 0.1547, 0.3345], ["Bi", "2a", 0, 0, 0]], "relaxed_in": "r²SCAN", "starting_structure": "a calculated one from the Alexandria database"}, "ground_state": {"method": "r²SCAN", "program": "our DFT code", "energy_above_hull_meV_per_atom": 89, "magnetic_order": "none"}, "run_times": {"this_property": ["Our DFT code, r²SCAN single point with Bader charges (17 atoms, 6×6×6 k-mesh): 65 s on 4 vCPUs (Intel Xeon)."]}}